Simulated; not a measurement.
{"property": "capture of carriers at a defect's level", "host": "rock-salt MgO", "formula": "MgO", "space_group": "Fm-3m", "defect": "P on a site of O", "symbol": "P_O", "level": "(+5/+4)", "series": ["Capture at the levels of P_O in rock-salt MgO", "Capture at the (+5/+4) level of P_O in rock-salt MgO, alone and with a neighbouring defect", "Capture at the (+5/+4) level of defects on a site of O in rock-salt MgO", "Capture at the (+5/+4) level of P on an anion's site, in several hosts"], "method": "Every value is calculated by DFT, and not measured, in our plane-wave PAW DFT code. Each is under its method's name: the screened hybrid HSE06; DD-r²SCAN, which is r²SCAN with a share of 1/ε∞ = 0.333 of unscreened exact exchange; the middle-range hybrid HISS; or plain r²SCAN, whose gap is too narrow. The cell has 160 sites, on r²SCAN's lattice, with one mean-value k-point and smooth cutoffs centred on 510 eV (HSE06 and HISS) and 540 eV (DD-r²SCAN and r²SCAN). Each charge's start came from a search of many sites, shapes and spins in r²SCAN and HSE06. HSE06 relaxed those starts. To find two states that a downhill path joins, one charge's structure is then given the other charge and relaxed. Each method relaxed both states at those spins, and followed each along the line through the minima, with closed shells kept unpolarised. Lower electronic states were searched for at both minima's structures, and not at the other points. The points take a looser SCF tolerance than the default, which moved a test's energy by under 0.2 meV. Where the carrier leaves its orbital on the defect, the difference of the two curves is extended as a straight line. Levels have Kumagai and Oba's correction (Phys. Rev. B 89, 195205), and count from that method's own band edges. The ions beyond the cell are added, as a second vibration that a point charge displaces, to the relaxation energies, Huang–Rhys factors, light, barriers and cross-sections. Cross-sections follow Alkauskas, Yan and Van de Walle (Phys. Rev. B 90, 075202), on each method's anharmonic curves. All take HSE06's electron–phonon coupling with the bands within 26 meV of the edge, uncorrected for the cell's charge, and a point charge's Sommerfeld factor at HSE06's harmonic mean mass. That analysis is by our own code. There is no spin–orbit coupling, dispersion term, vibrational entropy or narrowing of the gap by vibrations.", "lab_check": {"result": "This kind missed most of the marks that were set before it was compared with measurements. Only its levels passed. The figures are HSE06's, mostly for Si, Ge and GaN, and no gate oxide or silicon nitride was checked.", "levels": "Passed in HSE06 and DD-r²SCAN, and missed in the other two. 55 of 57 were found, and missed by 0.13 eV on average (10% of the gap), and by up to 0.67. DD-r²SCAN's missed by 0.13, HISS's by 0.18 and r²SCAN's by 0.28. Differences within a host missed by 0.14 eV, which is 90% of their mean size, though those over 0.2 eV had the right sign in 93% of pairs. The only three in oxides (Ga₂O₃ and ZnO) were all about 0.4 eV too shallow (34 to 71% of their depth). HSE06's gaps of GaN and AlN are 8% too narrow, and the other hybrids' 5 to 16% too wide. Oxides' gaps may be further off.", "relaxation_energies": "Missed. 20 were too large by 0.17 eV on average (53% of the measured mean), as an offset and not a factor, and the other hybrids' were larger still. In GaN about 0.07 eV of that comes from how the measured ones are defined. Changes within a host were good to 28%, and those over 0.1 eV had the right sign in 96% of pairs. Ten phonon energies were 37% too low, largely as they leave out the ions beyond the cell.", "light": "Missed. All 16 energies were too low, by 0.45 eV on average (17%; DD-r²SCAN's missed by 12% and HISS's by 11%) and by up to 1.3 in ZnO, though changes over 0.2 eV within a host all had the right sign. Ten widths in GaN were within 11% on average, but their order was unreliable.", "cross_sections": "Missed badly. 30 of 44 got a value. The 16 that release under three times their relaxation energy were off by a median factor of 10, and by up to 10⁵. The other 14 were off by a median factor of about 6,000, and by up to 10¹⁰ or more, nearly all too low, as were all 7 at attractive centres.", "barriers": "Missed. The cross-sections' own had a value for only 11, which missed by 0.02 eV on average, or as much as their size. Of the 16 classical barriers on the curves, 8 were under 0.1 eV, and the rest were 0.12 to 2.3 eV. So a high barrier or a small cross-section here doesn't show that the real capture is slow."}, "known_error": "A random sample, of 69 levels of 25 defects, was repeated in HSE06 in a cell about twice as large, at one k-point. In gaps over 2 eV the levels moved by 0.3% of the gap on average, the relaxation energies by 1.5% of their mean and the barriers by 5% of theirs. In narrower gaps those were 1.3%, 7% and 27%, the last mostly in a few cases. Cross-sections typically moved under twofold, but at worst by over 10⁵ (in Ge). By the later, fuller set of those repeats, about one in nine distances between the minima, and one in seven Huang–Rhys factors, moved by 10% or more. Searching 26 crossings in all coordinates changed their barriers by about 20% of their mean, and lowered 5 by over 0.1 eV. In a small cell, VASP's HSE06 repeated 172 sums of the two relaxation energies to 0.3% of their mean in the wider gaps, and to 0.5% in the narrower. In one more it ended in another electronic state, and was 55% higher. A barrier that rests on an extended curve is rough. Searching 47 defects again, with three times the random moves, found a state that was over 0.1 eV lower at 5 of their 154 stable charges (3%), all in oxides.", "definitions": "Q is the mass-weighted distance along the straight line from the higher charge's minimum (x = 0) to the lower's (x = 1). A charge's relaxation energy is its energy at the other's structure above its own minimum. Its phonon energy is from the cell's curvature along Q about that minimum, and its Huang–Rhys factor counts the phonons in its relaxation. A barrier on the curves is the least classical energy at which the two states meet, with the carrier at its band's edge. Tunnelling or a crossing off the line can make a real activation energy far lower, and a repulsive centre's field adds to it. Marcus's is (released − λ)²/4λ, for the mean relaxation energy λ, where the two are within twofold. A capture is inverted if it releases more than the final charge's relaxation energy. Light's energies are vertical ones, between the level and that band's edge. They're given where they lie in the gap and both charges keep the carrier on the defect, and don't show that it glows. A width is at half height, for a Gaussian. It takes one vibration along the line for all those in the cell, and so is narrower than they would give wherever soft and stiff ones both take part. A cross-section is for direct capture by many phonons alone, into one final structure, and is the coefficient over √(3kT/m), with the density-of-states mass. It leaves out capture through excited or hydrogen-like states, other vibrations, Auger capture and light, so a real one can be far larger. The carrier is taken to be in its band, though many oxides trap holes by themselves. A host's atom between the sites, with an empty site beside it, has sometimes just swung aside by about 1 Å, with its bonds whole. A small v is a vacancy.", "notes_with_values_in_HSE06_unless_they_name_another_method": ["Some of these results are doubtful; see the notes after them."], "band_gap_eV": {"HSE06": 6.54, "DD-r²SCAN": 8.62, "HISS": 7.81, "r²SCAN": 5.69}, "level_above_valence_band_eV": {"HSE06": 2.09, "DD-r²SCAN": 3.16, "HISS": 2.73, "r²SCAN": 1.1}, "distance_between_the_minima_u½Å": {"HSE06": 6.51, "DD-r²SCAN": 6.66, "HISS": 6.64, "r²SCAN": 6.51}, "longest_move_of_an_atom_Å": {"HSE06": 0.7, "DD-r²SCAN": 0.71, "HISS": 0.71, "r²SCAN": 0.7}, "part_of_each_relaxation_energy_from_ions_beyond_the_cell_eV": 0.42, "states": [{"charge": 5, "net_spin_μB": 0, "structure_in_HSE06": "One P lies between the sites, with 3 O at 1.58 Å and 4 Mg at 2.36 to 2.46 Å. A 6-fold site of O is empty, 1.62 Å from the P.", "relaxation_energy_eV": {"HSE06": 3.22, "DD-r²SCAN": 3.52, "HISS": 3.56, "r²SCAN": 2.82}, "phonon_energy_meV": {"HSE06": 62, "DD-r²SCAN": 65, "HISS": 65, "r²SCAN": 60}, "Huang_Rhys_factor": {"HSE06": 50.0, "DD-r²SCAN": 53.0, "HISS": 53.0, "r²SCAN": 45.0}}, {"charge": 4, "net_spin_μB": 1, "structure_in_HSE06": "One Mg lies between the sites, with 4 O at 1.86 to 2.18 Å, 1 P at 2.30 Å and 3 Mg at 2.37 to 2.38 Å. One P lies between the sites, with 2 O at 1.59 Å and 3 Mg at 2.30 to 2.49 Å. A 6-fold site of Mg is empty, 1.26 Å from the Mg and 1.04 Å from the P. A 6-fold site of O is empty, 3.00 Å from the Mg and 1.60 Å from the P. The two empty sites are 2.10 Å apart. Those two atoms are 2.30 Å apart.", "relaxation_energy_eV": {"HSE06": 2.09, "DD-r²SCAN": 2.24, "HISS": 2.25, "r²SCAN": 2.14}, "phonon_energy_meV": {"HSE06": 28, "DD-r²SCAN": 30, "HISS": 30, "r²SCAN": 28}, "Huang_Rhys_factor": {"HSE06": 64.0, "DD-r²SCAN": 65.0, "HISS": 66.0, "r²SCAN": 66.0}}], "electron_capture": {"reaction": "P_O(+5) + e⁻ → P_O(+4)", "centre": "attractive", "energy_released_eV": {"HSE06": 4.45, "DD-r²SCAN": 5.46, "HISS": 5.08, "r²SCAN": 4.6}, "barrier_rests_on_an_extended_curve_in": "HSE06 and r²SCAN", "barrier_on_the_curves_eV": {"HSE06": 1.88, "DD-r²SCAN": "not found, as too few points count", "HISS": "not found, as too few points count", "r²SCAN": 2.05}, "Marcus's_barrier_eV": {"HSE06": 0.3, "DD-r²SCAN": 0.58, "HISS": 0.41, "r²SCAN": 0.45}, "emitted_light_eV": {"HSE06": 2.36, "DD-r²SCAN": 3.23, "HISS": 2.83, "r²SCAN": 2.46}, "doubts_on_the_cross_section": "With the coupling at P_O(+5) instead, HSE06 gives 1.7e-24 cm², though that coupling may be another orbital's. An attractive centre often captures much faster through its hydrogen-like states.", "direct_multiphonon_cross_section_at_300_K_cm²": {"HSE06": 1.3e-21, "r²SCAN": 2.2e-22}, "in_HSE06": {"coupling_eV_per_u½Å": 0.12, "coupling_taken_at": "P_O(+4)", "Sommerfeld_factor_at_300_K": 49.0, "coefficient_at_300_K_cm³_per_s": 2.6e-14, "cross_section_cm²": {"150 K": 9.2e-22, "450 K": 5.1e-21}, "its_activation_energy_near_300_K_eV": 0.06}}, "hole_capture": {"reaction": "P_O(+4) + h⁺ → P_O(+5)", "centre": "repulsive", "energy_released_eV": {"HSE06": 2.09, "DD-r²SCAN": 3.16, "HISS": 2.73, "r²SCAN": 1.1}, "barrier_on_the_curves_eV": {"HSE06": 0.27, "DD-r²SCAN": 0.04, "HISS": 0.16, "r²SCAN": 0.56}, "Marcus's_barrier_eV": {"HSE06": 0.03, "DD-r²SCAN": 0.01, "HISS": 0.0, "r²SCAN": 0.19}, "absorbed_light_that_frees_the_carrier_eV": {"HSE06": 4.18, "DD-r²SCAN": 5.4, "HISS": 4.98, "r²SCAN": 3.23}, "doubts_on_the_cross_section": "In DD-r²SCAN and HISS the curves cross close to the minimum at which the coupling was taken, where a coupling that is linear in the move vanishes, so the cross-section may be off tenfold or more, mostly by being too small. A point charge overstates the repulsion of so heavy or weakly screened a carrier.", "direct_multiphonon_cross_section_at_300_K_cm²": {"HSE06": "under 1e-24", "DD-r²SCAN": "under 1e-24", "HISS": "under 1e-24", "r²SCAN": "under 1e-24"}, "in_HSE06": {"coupling_eV_per_u½Å": 0.0094, "coupling_taken_at": "P_O(+4)", "Sommerfeld_factor_at_300_K": 6.3e-10}}, "agreement_between_methods": {"the_level_lies": {"in the gap's lower half": "HSE06, DD-r²SCAN, HISS and r²SCAN"}, "the_lower_barrier_on_the_curves_is": {"the hole's": "HSE06 and r²SCAN"}, "the_electron's_capture_is": {"inverted": "HSE06, DD-r²SCAN, HISS and r²SCAN"}, "the_hole's_capture_is": {"not inverted": "HSE06, DD-r²SCAN, HISS and r²SCAN"}, "range_of_λ_among_the_hybrids_as_percent_of_its_mean": 9}, "atoms_in_HSE06": {"orbital_that_takes_the_carrier": "By Löwdin's projections at x = 0.5 and one k-point, which can make like atoms differ, it has 49% on P1 (mostly p), 14% on O3 (mostly p), 8% on O2 (mostly p) and 8% on O1 (mostly p), and 1% on the half of the atoms that is furthest from the defect.", "bonds_and_near_distances_that_change_most_Å_from_+5_to_+4": ["O3–P1 1.578 → 2.585", "Mg4–O4 3.000 → 2.177", "O2–Mg4 2.346 → 2.983", "Mg4–O1 2.360 → 2.985", "O3–Mg9 2.475 → 2.186", "O3–Mg8 2.465 → 2.181"], "columns": "atom | place at x = 0, in Å from the defect's middle | move to x = 1, in Å | moments at x = 0 and 1, in μB | Bader charges likewise", "nearest_atoms": ["P1 | 0.47 -0.47 0.47 | -0.37 -0.45 -0.38 | 0.00 0.46 | 2.19 1.33", "O1 | 1.44 -1.44 -0.31 | 0.09 -0.06 0.01 | 0.00 0.09 | -1.65 -1.65", "O2 | -0.32 -1.44 1.43 | 0.02 -0.05 0.09 | 0.00 0.09 | -1.65 -1.65", "O3 | 1.43 0.32 1.44 | 0.20 0.16 0.19 | 0.00 0.07 | -1.65 -1.67", "Mg1 | -2.75 0.48 -0.47 | 0.01 -0.01 0.01 | 0.00 0.00 | 1.73 1.73", "Mg2 | -0.46 0.48 -2.75 | 0.01 -0.01 0.01 | 0.00 0.00 | 1.73 1.73", "Mg3 | -0.47 2.77 -0.47 | 0.01 0.01 0.01 | 0.00 0.01 | 1.73 1.73", "Mg5 | 2.02 0.80 -0.79 | -0.12 -0.11 0.32 | 0.00 0.03 | 1.70 1.72", "Mg6 | -0.78 0.80 2.02 | 0.32 -0.12 -0.12 | 0.00 0.03 | 1.71 1.72", "Mg7 | 1.89 -1.89 1.89 | -0.04 0.22 -0.05 | 0.00 0.01 | 1.72 1.73", "Mg8 | 1.63 0.47 3.89 | 0.03 0.02 -0.08 | 0.00 0.00 | 1.74 1.74", "Mg9 | 3.89 0.47 1.65 | -0.07 0.02 0.03 | 0.00 0.00 | 1.74 1.74", "O4 | -2.54 -3.72 -2.54 | 0.10 0.12 0.09 | 0.00 0.00 | -1.73 -1.73"]}, "curves_in_HSE06": {"columns": "x | Q in u½Å | the cell's energy in eV above its own minimum, of P_O(+5) | of P_O(+4). Brackets mark a point that the curve leaves out, as one charge's electrons are changing their state there or before it, and a dash one that wasn't obtained.", "points": ["-0.29 | -1.87 | 2.666 | –", "-0.23 | -1.48 | 1.447 | –", "-0.16 | -1.05 | 0.621 | –", "-0.12 | -0.79 | 0.318 | (2.174)", "0.00 | 0.00 | 0.000 | (1.669)", "0.17 | 1.09 | 0.319 | 1.171", "0.33 | 2.17 | 0.914 | 0.872", "0.50 | 3.26 | 1.505 | 0.592", "0.67 | 4.34 | 2.004 | 0.316", "0.83 | 5.43 | 2.418 | 0.094", "1.00 | 6.51 | 2.803 | 0.000", "1.21 | 7.90 | 3.405 | 0.217", "1.34 | 8.75 | 3.955 | 0.636", "1.49 | 9.68 | 4.837 | 1.444", "1.62 | 10.55 | 6.076 | 2.660"]}, "repeats": {"HSE06_in_78_sites_at_one_k_point": {"level_above_valence_band_eV": 1.87, "distance_u½Å": 6.51, "relaxation_energies_eV": [3.36, 2.02], "barriers_eV": {"hole": 0.38}}, "HSE06_in_350_sites_at_one_k_point": {"level_above_valence_band_eV": 2.12, "distance_u½Å": 6.72, "relaxation_energies_eV": [3.16, 2.1], "barriers_eV": {"hole": 0.25}, "cross_sections_at_300_K_cm²": {"electron": 4.9e-22, "hole": "under 1e-24"}}}, "host_crystal": {"primitive_cell_Å": ["2.1019 -2.1019 0.0000", "-2.1019 0.0000 -2.1019", "2.1019 2.1019 0.0000"], "supercell_matrix": [[1, 4, 5], [-1, -2, 3], [3, -2, -1]], "nearest_image_Å": 12.6, "means_over_directions_in_r²SCAN": {"optical_permittivity": 3.01, "static_permittivity": 9.8, "mean_longitudinal_optical_phonon_meV": 89}, "masses_of_one_band_and_valley_in_HSE06": {"electron": {"density_of_states": 0.36, "harmonic_mean": 0.36}, "hole": {"density_of_states": 2.3, "harmonic_mean": 0.86}}}, "notes_on_the_results": {"notes_with_values_in_HSE06_unless_they_name_another_method": ["In P_O(+5), P has left its site.", "In P_O(+4), P has left its site.", "P_O(+4) is never the lowest charge (a negative U), by at least 0.43 eV: +5 and +3 are equal at 1.66 eV from the valence band's edge.", "In HSE06, DD-r²SCAN, HISS and r²SCAN the charge correction of P_O(+5) is large or fits poorly, so the level is less sure.", "In HSE06, DD-r²SCAN, HISS and r²SCAN the charge correction of P_O(+4) is large or fits poorly, so the level is less sure.", "In HSE06, DD-r²SCAN, HISS and r²SCAN the carrier changes its orbital on the defect between the minima. The curves keep to one orbital, so barriers beyond that change are less sure.", "In HSE06, DD-r²SCAN, HISS and r²SCAN an atom moves by over 0.6 Å, so one straight vibration describes the change only roughly."]}, "run_times": ["HSE06 relaxation and search for lower electronic states in our DFT code, 3 runs (160 atoms): 16 to 20 s each on one H200.", "HSE06 in our DFT code: both charges' relaxations, the points of both curves, and the searches for lower electronic states, 3 runs (78 to 350 atoms): 82 to 577 s each on one H200.", "HSE06 relaxation of the perfect supercell, and band edges in the primitive cell, in our DFT code (160 atoms): 14 s on one H200.", "HSE06 electron–phonon couplings with the band edges in our DFT code, 2 runs (160 to 350 atoms): 93 to 486 s each on one H200.", "DD-r²SCAN in our DFT code: both charges' relaxations, the points of both curves, and the searches for lower electronic states (160 atoms): 230 s on one H200.", "DD-r²SCAN relaxation of the perfect supercell, and band edges in the primitive cell, in our DFT code (160 atoms): 20 s on one H200.", "HISS in our DFT code: both charges' relaxations, the points of both curves, and the searches for lower electronic states (160 atoms): 204 s on one H200.", "HISS relaxation of the perfect supercell, and band edges in the primitive cell, in our DFT code (160 atoms): 35 s on one H200.", "r²SCAN in our DFT code: both charges' relaxations, the points of both curves, and the searches for lower electronic states (160 atoms): 428 s on 32 vCPUs (AMD EPYC).", "r²SCAN relaxation of the perfect supercell, and band edges in the primitive cell, in our DFT code (160 atoms): 13 s on 32 vCPUs (AMD EPYC).", "HSE06 relaxation of the perfect supercell, and band edges in the primitive cell, in our DFT code, 2 runs (78 to 350 atoms): 12 to 18 s each on one H100.", "two points in the RPA on HSE06's orbitals in our DFT code, in the small cell, 2 runs (78 atoms): 76 to 131 s each on one H200."]}